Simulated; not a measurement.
{"formula": "YScO2S", "space_group": "P2_1/m", "property": "refractive index and optical absorption", "method": {"name": "r²SCAN by independent particles, moved to HSE06's gap, without excitons, local fields, phonons or spin–orbit coupling", "program": "dft", "known_error": "In our tests on 54 crystals with direct gaps over 1.2 eV, it missed the refractive index measured below the gap by 3% on average, while Abbe numbers were about a quarter too high, and absorption near the edge was often only half the measured."}, "notes": ["The onsets share the error of HSE06's gap. In our tests on 150 semiconductors to which it gave 1 to 4 eV, HSE06 missed the measured gap by 0.3 eV on average, and was up to about 1 eV too narrow in ionic ones.", "Coordinates of k are in the reciprocal axes of the conventional cell.", "The remaining notes are on the crystal's structure and ground state.", "The gap in r²SCAN is typically 20 to 30% too narrow, by our tests."], "structure": {"cell": {"a": 6.339, "b": 3.925, "c": 7.295, "beta": 113.56}, "sites": [["Y", "2e", 0.1925, 0.25, 0.4417], ["Sc", "2e", 0.1609, 0.25, 0.9396], ["O", "2e", 0.9591, 0.25, 0.0985], ["O", "2e", 0.9935, 0.25, 0.6365], ["S", "2e", 0.5216, 0.25, 0.268]], "relaxed_in": "r²SCAN", "starting_structure": "a calculated one from the Alexandria database"}, "values": {"refractive_index_at_long_wavelengths": 2.15, "electronic_permittivity": 4.63, "refractive_index_at_589_nm": 2.22, "refractive_index_at_589_nm_by_polarisation": {"at 11° from a": 2.17, "along b": 2.19, "at 12° from c": 2.3}, "birefringence_at_long_wavelengths": 0.116, "birefringence_at_589_nm": 0.135, "abbe_number": 23, "onset_of_direct_absorption_at_1_per_μm_eV": 4.54, "onset_above_band_gap_eV": 0.56, "onset_of_direct_absorption_at_10_per_μm_eV": 4.78, "direct_absorption_at_589_nm_per_μm": 0, "efficiency_of_an_ideal_solar_cell_0.5_μm_thick_by_direct_absorption_percent": 0.0}, "ground_state": {"method": "r²SCAN", "program": "dft", "energy_above_hull_meV_per_atom": 51, "magnetic_order": "none"}, "notes_on_the_results": {"notes": ["Every transition is moved up by 0.62 eV, which makes the least direct gap 4.54 eV, as in HSE06. The band gap in HSE06 is 3.98 eV, and without phonons nothing is absorbed between the two.", "The transition across r²SCAN's least direct gap, at a point near k = (0.32, 0, −0.04), is allowed: its Kane energy 2|p|²/m is 1.14 eV, as a mean over polarisations.", "Some polarisation reaches 1 per μm at 4.54 eV, and at 4.75 eV all of them do, a spread of 0.21 eV. The first polarisation lies along b and the last along a, 90° apart.", "Up to 12 eV, the mean ε₂, smoothed by 0.1 eV, has peaks of 6.5 at 6.6 eV and 6.1 at 9.0 eV."]}, "run_times": {"this_property": ["HSE06 single point with band energies (10 atoms, 45 k-points, bands at 8 k-points): 12 s on 16 vCPUs (AMD EPYC).", "r²SCAN single point with independent-particle optics (10 atoms, 100 k-points, 50-point k-mesh for the optics, 95 bands, k·p interpolation between the k-points): 42 s on 4 vCPUs (AMD EPYC).", "r²SCAN single point with independent-particle optics (10 atoms, 100 k-points, 1 k-point for the optics, 40 empty bands): 14 s on 4 vCPUs (AMD EPYC).", "Together these used 6.9 vCPU-minutes."]}}